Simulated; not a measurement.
{"formula": "Ca3AgIn2", "space_group": "Cmmm", "property": "electric field gradients and quadrupole couplings", "method": {"name": "r²SCAN", "program": "dft", "known_error": "In our tests on 74 crystals, 83 quadrupole couplings of various elements lay typically 10% from the measured ones, and within 25% four times in five, though small ones can be far off."}, "notes": ["The gradients are for atoms at rest. Vzz is the tensor's principal value of largest size. A coupling is the size of eQVzz/h, for the isotope's tabulated quadrupole moment Q (Stone, IAEA, INDC(NDS)-0833, 2021). A site's number counts its element's sites in the structure's order.", "Spin–orbit coupling is left out, which can move the gradients at and beside In. In our tests it moved some heavy elements' by next to nothing, and Bi's in Bi₂Se₃ by over half."], "caution": "Some of these results are doubtful; see the notes after them.", "structure": {"cell": {"a": 5.341, "b": 16.046, "c": 3.803}, "sites": [["Ca", "2a", 0, 0, 0], ["Ca", "4i", 0, 0.3419, 0], ["Ag", "2c", 0.5, 0, 0.5], ["In", "4j", 0, 0.1737, 0.5]], "relaxed_in": "r²SCAN", "starting_structure": "a calculated one from the Alexandria database"}, "values": {"sites": {"Ca1": {"Vzz_1e21_V_per_m2": 0.08, "asymmetry": 0.28, "isotope": "43Ca", "quadrupole_coupling_size_MHz": 0.079, "highest_NQR_line_MHz": 0.017}, "Ca2": {"Vzz_1e21_V_per_m2": 0.26, "asymmetry": 0.67, "isotope": "43Ca", "quadrupole_coupling_size_MHz": 0.257, "highest_NQR_line_MHz": 0.052}, "Ag": {"Vzz_1e21_V_per_m2": 2.13, "asymmetry": 0.87}, "In": {"Vzz_1e21_V_per_m2": -1.53, "asymmetry": 0.18, "Vzz_axis": "along b", "isotope": "115In", "quadrupole_coupling_size_MHz": 28.5, "highest_NQR_line_MHz": 4.73}}}, "ground_state": {"method": "r²SCAN", "program": "dft", "energy_above_hull_meV_per_atom": 15, "magnetic_order": "none"}, "notes_on_the_results": {"notes": ["By Löwdin's projections, In's p orbital along the axis of Vzz holds 0.87 electrons, and the two across it 0.80 each on average. These counts move charge from anions to cations, so they compare only between sites with like neighbours, and to about 0.03 electron. In our tests an imbalance of under 0.2 electron followed the gradient poorly.", "At Ca1, Ca2 and Ag, a coarser mesh of k-points may change the gradient by up to a quarter, or by 0.04 × 10²¹ V/m² where it is small.", "Where the asymmetry is near 1, Vzz's sign and axis say little."]}, "run_times": {"this_property": ["r²SCAN single point with electric field gradients, 2 runs (6 atoms): 9 s (1,188 k-points) and 14 s (2,250 k-points) on 16 vCPUs (AMD EPYC).", "r²SCAN single point (6 atoms, 486 k-points): 20 s on 4 vCPUs (AMD EPYC).", "Together these used 7.5 vCPU-minutes."]}}